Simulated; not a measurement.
{"title": "Dissociative adsorption, on bare Co(0001): CCTBA dissociates at its Co–C bond", "sort": "dissociative adsorption", "process": "Steps of this sort occur in chemical vapour and atomic layer deposition. These molecules and this surface are one of many combinations that were calculated for comparison, and need not be a working process.", "equation": "CCTBA → CO* + C₁₁H₁₀Co₂O₅*", "notation": "A star marks what is bound to the surface.", "surface": "bare Co(0001)", "molecules": ["CCTBA, dicobalt hexacarbonyl tert-butylacetylene"], "series": [{"series": "on several surfaces: CCTBA dissociates at its Co–C bond", "what_changes": "the surface", "here": "bare Co(0001)"}], "method": {"slab": "The slab was cut from the bulk crystal, with 4 atomic layers. The lowest 2 are held at the bulk's places. The cell has r²SCAN+rVV10's own lattice constants. For this record DFT relaxed all but the 32 held atoms of the slab's 64 (Co₆₄), in a periodic cell of 9.85 by 9.85 Å at 120° (0.84 nm²) that is 27.5 Å high.", "dft": "Plane-wave PAW DFT in our DFT code, with a cutoff of 540 eV (around which the plane waves fade out), a 3×3 mesh of k-points shifted from Γ by 0.5 and 0.5 of a step, Gaussian smearing of 0.2 eV and a dipole correction. Each gas is one molecule in a box, at the same cutoff. Structures were converged on r²SCAN+rVV10's own forces, to 0.03 eV/Å unless a doubt says otherwise, by our optimiser, in which a learned potential only chooses the next point. Each energy is then a single point with a search for lower electronic states, magnetic ones included. That search keeps the metal's magnetic order.", "search": "Paths were searched with the potential PET-MAD (PET-MAD-S 1.6, learned from r²SCAN without spin), with D3(BJ) added. From 2 choices of reacting atoms it relaxed 224 poses with the bonds half made, tried to climb from 39 of them to saddles, and drove the bonds from 20 other starts, and found 8 paths, repeats included. The choices were of these sorts: over one Co atom; with the molecule's Co brought to a Co atom bonded to nine Co, and its C to a Co atom bonded to nine Co. A second learned potential made 177 further searches for saddles and relaxed 200 poses of the adsorbed gas. 3 of the lowest paths were then tried in DFT. The record gives one that runs downhill from the gas if there is one, and otherwise the lowest, preferring those without side reactions. Each saddle has a negative curvature in DFT, and was followed down on both sides. A lower path, or another reaction altogether, may exist. Any barrier between the gas and the path's start wasn't searched for in DFT.", "zero_point_terms": "They are harmonic, from the vibrations of 9 atoms at and around the reacting bonds, with all the others held. Each is for r²SCAN+rVV10's own states, and needn't suit a method whose value is between others. None is given for a value whose free molecule isn't wholly among those atoms."}, "known_errors": ["This sort of step missed our check against measurements. Against 10 barriers from the gas to the dissociation of H₂, CH₄ and NH₃ on elemental metals, derived from experiments, r²SCAN+rVV10 was off by 0.34 eV on average (55% of their mean size), and too low in 9. Of 24 differences over 0.3 eV between those cases, r²SCAN+rVV10 had the right sign in 24, and was off by 0.26 eV (35%) on average. Most of the references are for a rigid face, where ours relaxes. That of H₂ on Ru is on the way in from the gas, where ours is a later saddle. No precursor was checked.", "In 97 random steps of this kind, searched with one potential, a second search with twice the tries found a path more than 0.1 eV lower, or one with no barrier, in 16, where barriers averaged 0.9 eV. Three slower ones hadn't ended, and neither search can find a mechanism that wasn't among its routes.", "On our structures, mostly of non-metals, VASP's single points repeated 133 of r²SCAN+rVV10's barriers to 0.008 eV on average (1% of their mean size), and 159 reaction energies to 0.012 eV (1%). A finer k-mesh moved such values by under 0.01 eV on average (under 1%), and by 0.17 eV at most.", "Energies are electronic ones, extrapolated to no smearing, with no zero-point, thermal or entropy terms and no spin–orbit coupling. They hold for this slab and coverage, and the slab's size wasn't varied for this case."], "doubts": ["Some of these results are doubtful; see the notes after them."], "reacting_bonds": {"site_and_mechanism": "over one Co atom (as the search began, since a pair that it drew together doesn't meet on the path)", "bonds_to_break": ["Co71–C72"], "pairs_that_the_search_drew_together": ["Co71–Co52", "C72–Co52"]}, "outcome": "One saddle was found on the path.", "values": [{"quantity": "barrier", "definition": "The energy of the saddle less that of the adsorbed complex. The path itself starts 0.28 eV above the latter, and no barrier between those two was calculated.", "eV": {"r²SCAN+rVV10": 0.45, "rev-vdW-DF2": 0.46, "RPBE": 0.45}, "agreement": "The slab's 2 methods with dispersion span 0.01 eV, or 2% of r²SCAN+rVV10's value.", "zero_point_term_to_add_eV": {"r²SCAN+rVV10": -0.02}}, {"quantity": "saddle's energy from the gas", "definition": "The energy of the saddle less that of the reactants apart. It's negative where the saddle lies below the gas's level.", "eV": {"r²SCAN+rVV10": -2.41, "rev-vdW-DF2": -2.23, "RPBE": 0.68}}, {"quantity": "reverse barrier", "definition": "The energy of the saddle less that of the path's end.", "eV": {"r²SCAN+rVV10": 0.53, "rev-vdW-DF2": 0.46, "RPBE": 0.44}, "agreement": "The slab's 2 methods with dispersion span 0.07 eV, or 13% of r²SCAN+rVV10's value.", "zero_point_term_to_add_eV": {"r²SCAN+rVV10": 0.0}}, {"quantity": "largest rise", "definition": "Each method's own largest rise from one state to a later one, between the reactants and the products, among the states that it calculated. In r²SCAN+rVV10 it's from the adsorbed complex to the saddle.", "eV": {"r²SCAN+rVV10": 0.45, "rev-vdW-DF2": 0.46, "RPBE": 0.68}, "agreement": "The slab's 2 methods with dispersion span 0.01 eV, or 2% of r²SCAN+rVV10's value.", "zero_point_term_to_add_eV": {"r²SCAN+rVV10": -0.02}}, {"quantity": "adsorption energy", "definition": "The energy of the adsorbed complex less that of the reactants apart. It's negative where the gas binds, before it reacts. Only places near the reacting sites were searched.", "eV": {"r²SCAN+rVV10": -2.86, "rev-vdW-DF2": -2.69, "RPBE": 0.23}}, {"quantity": "reaction energy", "definition": "The energy of the path's end less that of the reactants apart. It's negative where the step releases energy. The product is the minimum in which this path ends, and may not be the lowest.", "eV": {"r²SCAN+rVV10": -2.94, "rev-vdW-DF2": -2.69, "RPBE": 0.24}}, {"quantity": "reaction energy to the lowest product found", "definition": "The same equation's energy, to the lowest product of a separate search over sites and conformers, which a learned potential proposed and DFT relaxed. No path to that product was calculated. This case's series take this value. Its route or site, before it relaxed: with the molecule's Co brought to a Co atom bonded to nine Co, and its C to a Co atom bonded to nine Co. In it C72 is bonded to O73 and Co50.", "eV": {"r²SCAN+rVV10": -4.73, "rev-vdW-DF2": -4.48, "RPBE": -0.75}}], "rate_constants": {"about": "log₁₀ of rates in s⁻¹ over one saddle at one site, by harmonic transition-state theory. Each takes its method's energies, and r²SCAN+rVV10's quantum vibrations of the atoms that the zero-point terms cover, with those under 50 cm⁻¹ raised to that. The spread is that of the methods with dispersion. It isn't the whole error, since tunnelling, other paths, anharmonic motion and the other atoms' entropy are left out. None is given where a barrier is too low for the theory, or from a molecule that the method binds by under 3kT. They haven't been checked against measurements, and aren't rates of growth or etching.", "tables": [{"of": "From the adsorbed complex over the saddle. The molecule can desorb instead, so this doesn't rank gases by how readily they react.", "rates": [{"celsius": 100, "log10_per_second": {"r²SCAN+rVV10": 7.0, "rev-vdW-DF2": 6.9, "RPBE": null}, "spread_in_decades": 0.1}, {"celsius": 200, "log10_per_second": {"r²SCAN+rVV10": 8.3, "rev-vdW-DF2": 8.2, "RPBE": null}, "spread_in_decades": 0.1}, {"celsius": 300, "log10_per_second": {"r²SCAN+rVV10": 9.1, "rev-vdW-DF2": 9.1, "RPBE": null}, "spread_in_decades": 0.0}, {"celsius": 400, "log10_per_second": {"r²SCAN+rVV10": 9.7, "rev-vdW-DF2": 9.7, "RPBE": null}, "spread_in_decades": 0.0}]}, {"of": "Backwards from the path's end over the saddle.", "rates": [{"celsius": 100, "log10_per_second": {"r²SCAN+rVV10": 5.4, "rev-vdW-DF2": 6.3, "RPBE": 6.6}, "spread_in_decades": 0.9}, {"celsius": 200, "log10_per_second": {"r²SCAN+rVV10": 6.9, "rev-vdW-DF2": 7.7, "RPBE": 7.9}, "spread_in_decades": 0.8}, {"celsius": 300, "log10_per_second": {"r²SCAN+rVV10": 7.9, "rev-vdW-DF2": 8.5, "RPBE": 8.7}, "spread_in_decades": 0.6}, {"celsius": 400, "log10_per_second": {"r²SCAN+rVV10": 8.6, "rev-vdW-DF2": 9.1, "RPBE": 9.3}, "spread_in_decades": 0.5}]}]}, "states": {"about": "All of these are r²SCAN+rVV10's, unless a key names another method. An atom's number is its place in the cell, and a bonded neighbour is any atom within about 1.3 times the sum of the covalent radii, which at a saddle can be a mere contact. Energies count from the surface before the step, with any arriving gas far away. An imaginary wavenumber is from DFT's curvature along a direction that the optimiser's model gave, so its size is a lower limit. Stiff vibrations are the harmonic ones above 1300 cm⁻¹, of the atoms around the reacting bonds alone. Atoms' moments are Hirshfeld's. Where a molecule has no bound empty level, its LUMO is a state of its box. A d band's centre is taken from 10 eV below the Fermi level to 5 eV above. The dipole is the whole cell's, and is positive where its positive end is on top.", "in_order": [{"state": "the surface before the step", "is": "a minimum", "bonded_neighbours_Å": {"Co52": "9 Co at 2.39 to 2.46"}, "bader_charges_e": {"Co52": -0.02}, "moments_muB": {"cell": 114.57, "Co52": 1.8}, "work_function_eV": 5.11, "d_band_centres_from_the_fermi_level_eV": {"Co52": -1.72}, "cell's_moment_by_method_muB": {"r²SCAN+rVV10": 114.6, "rev-vdW-DF2": 106.6, "RPBE": 107.5}, "dipole_e_Å": 0.02}, {"state": "the arriving gas", "is": "a molecule of Co₂C₁₂H₁₀O₆", "lengths_Å": {"Co71–C72": 1.78}, "stiff_vibrations_per_cm": [1537, 1620, 1656, 2080, 3228], "bonded_neighbours_Å": {"Co71": "C76 1.75, C72 1.78, C74 1.78, C70 1.94, C69 1.97, Co78 2.45", "C72": "O73 1.14, Co71 1.78"}, "bader_charges_e": {"Co71": 0.66, "C72": 1.01}, "homo_lumo_gap_eV": {"r²SCAN+rVV10": 2.75}}, {"state": "the adsorbed complex", "is": "a minimum off the path, the lowest that was found with the gas whole, which may lie at another site", "energy_eV": -2.86, "lengths_Å": {"Co71–C72": 1.89, "C72–Co52": 1.9, "C74–Co64": 1.97}, "stiff_vibrations_per_cm": [1534, 1566, 3228], "bonded_neighbours_Å": {"Co52": "C72 1.90, 10 Co at 2.37 to 2.62", "Co64": "C74 1.97, 9 Co at 2.38 to 2.55", "Co71": "C72 1.89, C76 1.91, C70 1.93, C69 2.00, C74 2.01, Co63 2.42, Co78 2.47, Co52 2.47, Co51 2.66", "C72": "O73 1.23, Co71 1.89, Co52 1.90, Co56 2.14, Co51 2.33", "C74": "O75 1.22, Co64 1.97, Co71 2.01, Co63 2.03, Co59 2.13"}, "bader_charges_e": {"Co52": 0.04, "Co64": 0.12, "Co71": 0.55, "C72": 0.44, "C74": 0.43, "sum over the atoms from the gas": -1.67}, "moments_muB": {"cell": 113.83, "Co52": 1.47, "Co64": 1.57, "Co71": 0.2, "C72": -0.07, "C74": -0.1}, "work_function_eV": 4.69, "dipole_e_Å": 0.22, "other_bonds_since_the_reactants": "Co51–Co71, Co51–C72, Co51–C76, Co56–C72, Co56–O73, Co59–C74, Co59–O75, Co62–C76 and 5 more formed"}, {"state": "the path's start", "is": "a minimum", "energy_eV": -2.58, "lengths_Å": {"Co71–C72": 1.97, "Co71–Co52": 2.54, "C72–Co52": 3.13}, "other_bonds_since_the_reactants": "Co49–Co71, Co49–C72, Co49–C74, Co52–C76, Co53–C72, Co54–C72, Co54–O73, Co61–C74 and 6 more formed"}, {"state": "the saddle", "is": "a saddle", "energy_eV": -2.41, "lengths_Å": {"Co71–C72": 2.35, "Co71–Co52": 2.5, "C72–Co52": 3.42}, "imaginary_wavenumber_per_cm": 154, "stiff_vibrations_per_cm": [1541, 1704, 3237], "bonded_neighbours_Å": {"Co52": "C76 1.89, 10 Co at 2.38 to 2.60", "Co71": "C74 1.90, C76 1.90, C70 1.96, C69 1.97, C72 2.35, Co49 2.45, Co52 2.50, Co78 2.52, Co64 2.69", "C72": "O73 1.19, Co53 1.80, Co54 2.15, Co71 2.35"}, "bader_charges_e": {"Co52": 0.06, "Co71": 0.56, "C72": 0.57, "sum over the atoms from the gas": -1.61}, "moments_muB": {"cell": 114.03, "Co52": 1.49, "Co71": 0.43, "C72": -0.09}, "work_function_eV": 4.76, "dipole_e_Å": 0.18, "other_bonds_since_the_reactants": "Co49–Co71, Co49–C74, Co52–C76, Co53–C72, Co54–C72, Co61–C74, Co61–O75, Co63–C76 and 4 more formed"}, {"state": "the path's end", "is": "a minimum", "energy_eV": -2.94, "lengths_Å": {"Co71–C72": 3.58, "Co71–Co52": 2.45, "C72–Co52": 4.11}, "stiff_vibrations_per_cm": [1545, 1762, 3228], "bonded_neighbours_Å": {"Co52": "C76 1.96, 10 Co at 2.40 to 2.56", "Co71": "C76 1.84, C74 1.87, C69 1.97, C70 1.97, Co52 2.45, Co78 2.45, Co49 2.47, Co64 2.58", "C72": "O73 1.18, Co58 1.94, Co53 1.96, Co54 2.01"}, "bader_charges_e": {"Co52": 0.05, "Co71": 0.52, "C72": 0.56, "sum over the atoms from the gas": -1.67}, "moments_muB": {"cell": 114.1, "Co52": 1.54, "Co71": 0.44, "C72": -0.08}, "work_function_eV": 4.84, "dipole_e_Å": 0.15, "other_bonds_since_the_reactants": "Co49–Co71, Co49–C74, Co52–C76, Co53–C72, Co54–C72, Co58–C72, Co61–C74, Co61–O75 and 5 more formed"}]}, "structures": {"about": "Positions in Å of the reacting groups and the atoms that hold them, with the vacuum along +z. The slab is periodic in its plane, so two bonded atoms may be printed a cell apart. The minima and saddles are r²SCAN+rVV10's.", "the path's start": "Co49 -3.75 9.32 12.08; Co52 -2.41 7.11 12.00; Co53 -1.27 9.19 12.07; Co54 -2.44 11.43 12.05; Co58 -0.01 11.36 11.94; Co61 -6.20 9.26 12.02; Co63 -3.71 4.93 12.03; Co64 -4.88 7.12 12.30; C65 0.01 7.04 15.28; C66 -0.63 8.22 16.02; C67 -0.40 8.02 17.53; C68 0.04 9.52 15.60; C69 -2.12 8.17 15.78; C70 -3.09 7.26 15.90; Co71 -3.28 8.13 14.16; C72 -2.52 9.83 13.53; O73 -2.28 10.91 14.06; C74 -5.07 8.52 13.62; O75 -6.04 9.08 14.12; C76 -3.18 6.32 13.53; O77 -3.16 5.21 14.05; Co78 -3.81 8.93 16.46; C79 -3.33 9.25 18.12; O80 -3.09 9.49 19.21; C81 -4.19 10.61 15.99; O82 -4.55 11.66 15.71; C83 -5.44 8.24 16.74; O84 -6.44 7.74 16.95; H85 1.09 7.04 15.45; H86 -0.17 7.14 14.20; H87 -0.40 6.08 15.60; H88 -0.93 7.14 17.90; H89 0.66 7.88 17.71; H90 -0.73 8.89 18.10; H91 0.02 9.64 14.51; H92 -0.46 10.39 16.03; H93 1.08 9.52 15.91; H94 -3.25 6.22 16.16", "the saddle": "Co49 -3.75 9.32 12.05; Co52 -2.41 7.10 11.99; Co53 -1.30 9.19 12.16; Co54 -2.47 11.43 12.00; Co58 -0.02 11.35 11.95; Co61 -6.21 9.26 12.03; Co63 -3.70 4.93 12.03; Co64 -4.85 7.13 12.29; C65 -0.04 6.80 15.21; C66 -0.64 7.89 16.12; C67 -0.55 7.38 17.58; C68 0.17 9.18 15.97; C69 -2.10 8.04 15.78; C70 -3.21 7.31 15.90; Co71 -3.17 8.15 14.12; C72 -1.94 10.08 13.59; O73 -1.93 11.01 14.33; C74 -4.91 8.68 13.60; O75 -5.94 9.09 14.13; C76 -3.18 6.34 13.54; O77 -3.22 5.24 14.09; Co78 -3.67 9.10 16.40; C79 -2.85 9.78 17.80; O80 -2.37 10.28 18.70; C81 -4.16 10.66 15.71; O82 -4.58 11.64 15.32; C83 -5.25 8.50 16.95; O84 -6.24 8.07 17.34; H85 1.00 6.61 15.50; H86 -0.04 7.16 14.17; H87 -0.60 5.87 15.26; H88 -1.10 6.45 17.70; H89 0.50 7.20 17.82; H90 -0.93 8.12 18.28; H91 0.23 9.48 14.92; H92 -0.28 10.00 16.53; H93 1.19 9.01 16.33; H94 -3.56 6.33 16.17", "the path's end": "Co49 -3.75 9.27 12.04; Co52 -2.42 7.09 12.04; Co53 -1.30 9.24 12.20; Co54 -2.47 11.38 12.05; Co58 -0.01 11.37 12.01; Co61 -6.21 9.26 12.03; Co63 -3.70 4.92 12.00; Co64 -4.90 7.11 12.25; C65 -0.59 5.90 15.43; C66 -0.86 7.27 16.07; C67 -0.79 7.09 17.60; C68 0.22 8.25 15.62; C69 -2.25 7.72 15.72; C70 -3.50 7.31 15.96; Co71 -3.35 8.00 14.11; C72 -1.16 10.75 13.44; O73 -1.09 10.99 14.60; C74 -5.06 8.57 13.62; O75 -6.06 9.03 14.13; C76 -3.34 6.25 13.54; O77 -3.43 5.15 14.08; Co78 -3.47 9.21 16.24; C79 -2.30 10.04 17.26; O80 -1.58 10.64 17.92; C81 -3.89 10.59 15.24; O82 -4.25 11.55 14.71; C83 -4.98 9.06 17.16; O84 -5.95 8.94 17.75; H85 0.40 5.55 15.71; H86 -0.62 5.97 14.33; H87 -1.33 5.16 15.73; H88 -1.55 6.38 17.94; H89 0.20 6.70 17.87; H90 -0.93 8.03 18.12; H91 0.19 8.38 14.53; H92 0.09 9.23 16.07; H93 1.21 7.87 15.89; H94 -4.07 6.48 16.34"}, "notes_on_the_results": {"doubts": ["In the saddle the molecule comes within 2.8 Å of its periodic image, so the values are those of a crowded layer."]}, "run_times": ["search for the step's paths with the learned potential PET-MAD and D3(BJ) (94 atoms): 3,882 s on 16 vCPUs (Intel Xeon).", "first guesses at the step's saddles with the learned potential PET-MAD and D3(BJ) (94 atoms): 396 s on 16 vCPUs (Intel Xeon).", "searches for saddles and their ends with a learned potential, and not DFT, 3 runs (94 atoms): 27 to 959 s each on one shared H100.", "turning groups about their bonds, with no energies: 4 s on 4 vCPUs (AMD EPYC).", "relaxations with a learned potential, and not DFT, 2 runs (94 atoms): 29 to 61 s each on one shared H100.", "checks of the proposed structures with the learned potential PET-MAD and D3(BJ), 2 runs (94 atoms): 29 to 228 s each on 8 vCPUs (AMD EPYC).", "r²SCAN+rVV10 relaxation in our DFT code, with the learned potential PET-OMat choosing the steps (64 atoms): 649 s on 16 vCPUs (AMD EPYC).", "r²SCAN+rVV10 single point in our DFT code, with a search for lower electronic states (64 atoms): 619 s on 16 vCPUs (AMD EPYC).", "r²SCAN+rVV10 relaxation of a molecule in our DFT code, with the learned potential PET-MAD choosing the steps (30 atoms): 80 s on 16 vCPUs (AMD EPYC).", "r²SCAN+rVV10 single point of a molecule in our DFT code, with a search for lower electronic states (30 atoms): 122 s on 16 vCPUs (AMD EPYC).", "r²SCAN+rVV10 search for saddles and their ends in our DFT code, with the learned potential PET-MAD choosing the steps (94 atoms): 13,913 s on 32 vCPUs (Intel Xeon).", "r²SCAN+rVV10 single point in our DFT code, with a search for lower electronic states, 11 runs (94 atoms): 217 to 1,429 s each on 32 vCPUs (AMD EPYC, Intel Xeon).", "r²SCAN+rVV10 relaxation in our DFT code, with the learned potential PET-MAD choosing the steps, 8 runs (94 atoms): 505 to 6,137 s each on 32 vCPUs (AMD EPYC, Intel Xeon).", "search for the lowest product with the learned potential PET-MAD and D3(BJ) (94 atoms): 550 s on 16 vCPUs (AMD EPYC).", "rev-vdW-DF2 single point in our DFT code, with a search for lower electronic states (94 atoms): 150 s on 32 vCPUs (AMD EPYC).", "RPBE single point in our DFT code, with a search for lower electronic states (94 atoms): 428 s on 32 vCPUs (Intel Xeon).", "rev-vdW-DF2 single point of a molecule in our DFT code, with a search for lower electronic states (30 atoms): 30 s on 16 vCPUs (AMD EPYC).", "RPBE single point of a molecule in our DFT code, with a search for lower electronic states (30 atoms): 107 s on 16 vCPUs (Intel Xeon).", "rev-vdW-DF2 single point in our DFT code, with a search for lower electronic states (64 atoms): 354 s on 16 vCPUs (Intel Xeon).", "RPBE single point in our DFT code, with a search for lower electronic states (64 atoms): 166 s on 16 vCPUs (AMD EPYC).", "rev-vdW-DF2 single points on 3 structures in our DFT code, with a search for lower electronic states (94 atoms): 433 s on 32 vCPUs (AMD EPYC).", "RPBE single points on 3 structures in our DFT code, with a search for lower electronic states (94 atoms): 2,443 s on 32 vCPUs (Intel Xeon).", "r²SCAN+rVV10 force constants by finite differences in our DFT code, 3 runs (94 atoms): 1,605 to 3,348 s each on 32 vCPUs (AMD EPYC, Intel Xeon).", "r²SCAN+rVV10 force constants by finite differences in our DFT code, 2 runs (30 to 64 atoms): 589 to 670 s each on 16 vCPUs (AMD EPYC, Intel Xeon)."]}